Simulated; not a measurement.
{"material": "WP2", "space_group": "C2/m (12)", "method": "Plane-wave PAW DFT in our DFT code, on a perfect, fully ordered crystal, which may really be disordered, or stable only at another pressure or temperature. The main method, r²SCAN, relaxed it at 0 K within its space group, and searched its primitive cell for a lower electronic or magnetic state. Its Fermi surface is in r²SCAN, PBEsol, LAK (the meta-GGA of Lebeda, Aschebrock and Kümmel), HSE06 and r²SCAN with spin–orbit coupling, all from that structure and any moments, with no further search. Spin–orbit coupling is left out unless it's named. The interpolated bands were cut into sheets at a row of energies, for a thermal mean at 295 K, and Chambers's formula was summed over the electrons' semiclassical orbits on them, without magnetic breakdown. Except in any section on phonons, the scattering isn't calculated. Every state is assumed to have either the same mean free path λ or the same relaxation time, whose size then cancels from the weak-field Hall coefficient.", "definitions": "The Hall tensor R is that of E = (R B) × J, and is negative for electrons. Its mean is a third of its trace. The Hall density is 1/|eR|, from that mean, and counts the carriers only for a single round pocket. ρλ is the resistivity times an equal path, and its mean is that of the mean conductivity. The Hall mobility is the size of the mean R over the mean resistivity, so in an anisotropic metal it mixes directions. It's left out where the anisotropy is extreme, or puts it above the mobility for every choice of axes. The ballistic conductance is per area of the named plane. x lies along a, y in the plane of a and b, and z at right angles to both.", "tests": "Our tests, as shares of a Hall tensor's largest component (or of 0.5e-10 m³/C, if that is more), for assumed scattering: in the main method, finer meshes and sheets moved about 4,000 metals' tensors at 0 K by a median 0.3%, about one in 100 by over 10%, and the worst by 56%. Our own sum over the triangles stands in for the orbits where the usual sheets failed, where ρλ differs over tenfold between directions, or where the tensors at 0 and 295 K lie very far apart. In PBEsol, VASP with BoltzTraP2 repeated 131 cells of up to 8 atoms within a median 2.5% for equal paths and 5% for equal times, though a tenth were over about 20% off, and the worst 73%. The finer settings moved the mean transverse magnetoresistance at 100 T nm by a median 0.3% of itself and up to 20%, where it's over 0.001%. HSE06's k-mesh is twice as coarse as the others', and neither it nor the phonons' meshes were tested.", "lab_check": "Our Hall coefficients missed their lab check, which was fixed beforehand for equal paths. In 15 nonmagnetic compounds at room temperature, two of them silicides and none an aluminide, the main method's differed from the measured ones by a median 59%, with one sign wrong, and 5 of 14 elements' signs were wrong too. For equal times the compounds' differed by 57%, with no sign wrong. With the phonons' own scattering they differed by 39%, with no sign wrong, in the 14 that gave a value. Most of the measurements are of films or were read off figures, and three doubtful ones were left out. Other studies of three of our worst misses, which we looked for only afterwards, differ from those used by up to tenfold and lie nearer to ours, so these figures may overstate our errors up to twofold.", "series": ["The P–W system: Hall coefficients", "Crystals in C2/m with 2+2 P and 2 X in the primitive cell: Hall coefficients"], "doubts": ["Some of these results are doubtful; see the notes after them."], "with_the_phonons'_scattering": {"method": "The linearised Boltzmann equation was solved at 295 K, at each functional's own 0 K lattice and without spin–orbit coupling, with harmonic phonons and their couplings from density-functional perturbation theory. It leaves out thermal expansion, anharmonicity, defects and all other scattering. The mean free path is ρλ over the resistivity, averaged over three axes.", "by_method": {"r²SCAN": {"Hall_coefficient_1e-10_m3_C": {"xx": -8.51, "xz": 0.809, "yy": -0.513, "zx": 4.48, "zz": -3.48, "mean": -4.17}, "resistivity_uohm_cm": {"xx": 82.3, "xz": 13.0, "yy": 97.9, "zx": 13.0, "zz": 28.3, "mean": 48.9}, "mean_free_path_nm": 5.23, "Hall_mobility_cm2_V_s": 8.5, "cell_lengths_A": [8.483, 3.191, 7.473]}}, "the_resistivity's_lab_check": "This method missed its lab check. At room temperature the main method differed from the measured phonon-limited resistivities of 10 compounds by a factor of 1.6 on average (7 too low). Studies of one compound can differ by 70%. It differed from 16 less certain values, most of which include defects' resistance, by a factor of 1.9 on average (15 too low)."}, "Hall_coefficient_at_295_K_for_assumed_scattering_1e-10_m3_C": {"r²SCAN": {"equal_mean_free_paths": {"xx": -7.51, "xz": 2.2, "yy": 1.07, "zx": 6.72, "zz": -4.25, "mean": -3.56}, "equal_relaxation_times": {"xx": -10.4, "xz": 1.19, "yy": -2.14, "zx": 5.51, "zz": -6.5, "mean": -6.34}}, "PBEsol": {"equal_mean_free_paths": {"xx": -6.56, "xz": 2.16, "yy": 2.28, "zx": 6.24, "zz": -3.92, "mean": -2.73}, "equal_relaxation_times": {"xx": -10.5, "xz": 1.28, "yy": -1.05, "zx": 5.54, "zz": -6.88, "mean": -6.13}}, "LAK": {"equal_mean_free_paths": {"xx": -7.21, "xz": 2.21, "yy": 1.75, "zx": 6.9, "zz": -3.71, "mean": -3.06}, "equal_relaxation_times": {"xx": -11.1, "xz": 1.07, "yy": -1.29, "zx": 5.51, "zz": -6.53, "mean": -6.3}}, "HSE06": {"equal_mean_free_paths": {"xx": -6.61, "xz": 4.21, "yy": 0.769, "zx": 9.66, "zz": -5.88, "mean": -3.91}, "equal_relaxation_times": {"xx": -11.4, "xz": 2.21, "yy": -5.95, "zx": 7.2, "zz": -9.35, "mean": -8.89}}, "r²SCAN with spin–orbit coupling": {"equal_mean_free_paths": {"xx": -7.54, "xz": 2.52, "yy": -1.01, "zx": 7.07, "zz": -5.0, "mean": -4.52}, "equal_relaxation_times": {"xx": -10.0, "xz": 1.8, "yy": -2.38, "zx": 6.96, "zz": -6.9, "mean": -6.43}}}, "its_mean_for_equal_paths": {"sign": "All 5 methods with a value have it negative, though they share that assumption.", "range_across_methods_1e-10_m3_C": 1.79, "as_percent_of_their_mean_size": 50.0}, "from_that_mean": {"r²SCAN": {"sign": "as of electrons", "Hall_density_1e22_per_cm3": 1.75, "Hall_density_per_atom": 0.258, "Hall_mobility_for_each_nm_of_path_cm2_V_s": 1.32}, "PBEsol": {"sign": "as of electrons", "Hall_density_1e22_per_cm3": 2.29, "Hall_density_per_atom": 0.336, "Hall_mobility_for_each_nm_of_path_cm2_V_s": 1.05}, "LAK": {"sign": "as of electrons", "Hall_density_1e22_per_cm3": 2.04, "Hall_density_per_atom": 0.3, "Hall_mobility_for_each_nm_of_path_cm2_V_s": 1.11}, "HSE06": {"sign": "as of electrons", "Hall_density_1e22_per_cm3": 1.6, "Hall_density_per_atom": 0.235, "Hall_mobility_for_each_nm_of_path_cm2_V_s": 1.01}, "r²SCAN with spin–orbit coupling": {"sign": "as of electrons", "Hall_density_1e22_per_cm3": 1.38, "Hall_density_per_atom": 0.203, "Hall_mobility_for_each_nm_of_path_cm2_V_s": 1.56}}, "by_band_in_r²SCAN_for_equal_paths": {"about": "The bands near the Fermi level, upwards in energy, but for those with next to no part. Two that a screw axis sticks together on a face of the zone count as one.", "bands": [{"percent_of_the_conductivity": 48.1, "part_of_the_mean_Hall_coefficient_1e-10_m3_C": 6.61}, {"percent_of_the_conductivity": 51.9, "part_of_the_mean_Hall_coefficient_1e-10_m3_C": -10.2}]}, "magnetoresistance": {"about": "The rise of the resistivity in a field, in % and to no finer than 0.001, for equal paths. It depends only on the field times the path. A mean is over fields and currents along x, y and z. These values have no lab check.", "transverse_mean": {"r²SCAN": {"100 T nm": 1.0, "1000 T nm": 48.0}, "PBEsol": {"100 T nm": 1.2, "1000 T nm": 53.0}, "LAK": {"100 T nm": 1.1, "1000 T nm": 49.0}, "HSE06": {"100 T nm": 1.3, "1000 T nm": 51.0}, "r²SCAN with spin–orbit coupling": {"100 T nm": 1.0, "1000 T nm": 49.0}}, "longitudinal_mean": {"r²SCAN": {"100 T nm": 0.45, "1000 T nm": 14.0}, "PBEsol": {"100 T nm": 0.55, "1000 T nm": 15.0}, "LAK": {"100 T nm": 0.46, "1000 T nm": 14.0}, "HSE06": {"100 T nm": 0.42, "1000 T nm": 11.0}, "r²SCAN with spin–orbit coupling": {"100 T nm": 0.41, "1000 T nm": 12.0}}, "in_r²SCAN_at_100_T_nm": {"field along x": {"current along x": 0.66, "current along y": 1.4, "current along z": 1.2}, "field along y": {"current along x": 1.5, "current along y": 0.46, "current along z": 1.1}, "field along z": {"current along x": 0.57, "current along y": 0.56, "current along z": 0.24}}}, "Fermi_surface": {"r²SCAN": {"rho_lambda_1e-16_ohm_m2": {"xx": 42.2, "xz": 7.67, "yy": 43.2, "zx": 7.67, "zz": 17.6, "mean": 27.1}, "mean_speed_1e5_m_s": 4.67, "ballistic_conductance_1e15_S_m2": {"(001)": 0.379, "(100)": 0.225, "(010)": 0.204, "(110)": 0.211, "(101)": 0.315, "(011)": 0.247, "(111)": 0.254}}, "PBEsol": {"rho_lambda_1e-16_ohm_m2": {"xx": 39.6, "xz": 6.88, "yy": 42.3, "zx": 6.88, "zz": 16.6, "mean": 25.9}, "mean_speed_1e5_m_s": 4.55, "ballistic_conductance_1e15_S_m2": {"(001)": 0.398, "(100)": 0.238, "(010)": 0.211, "(110)": 0.218, "(101)": 0.332, "(011)": 0.257, "(111)": 0.265}}, "LAK": {"rho_lambda_1e-16_ohm_m2": {"xx": 43.4, "xz": 7.81, "yy": 43.7, "zx": 7.81, "zz": 17.8, "mean": 27.6}, "mean_speed_1e5_m_s": 4.55, "ballistic_conductance_1e15_S_m2": {"(001)": 0.373, "(100)": 0.22, "(010)": 0.202, "(110)": 0.208, "(101)": 0.31, "(011)": 0.243, "(111)": 0.25}}, "HSE06": {"rho_lambda_1e-16_ohm_m2": {"xx": 55.2, "xz": 9.49, "yy": 65.5, "zx": 9.49, "zz": 24.8, "mean": 38.5}, "mean_speed_1e5_m_s": 4.85, "ballistic_conductance_1e15_S_m2": {"(001)": 0.264, "(100)": 0.168, "(010)": 0.137, "(110)": 0.146, "(101)": 0.219, "(011)": 0.169, "(111)": 0.177}}, "r²SCAN with spin–orbit coupling": {"rho_lambda_1e-16_ohm_m2": {"xx": 44.7, "xz": 7.49, "yy": 45.4, "zx": 7.49, "zz": 18.6, "mean": 29.0}, "mean_speed_1e5_m_s": 4.43, "ballistic_conductance_1e15_S_m2": {"(001)": 0.353, "(100)": 0.213, "(010)": 0.194, "(110)": 0.2, "(101)": 0.296, "(011)": 0.232, "(111)": 0.239}}}, "at_0_K": {"Hall_coefficient_1e-10_m3_C": {"r²SCAN": {"equal_mean_free_paths": {"xx": -8.25, "xz": 2.19, "yy": 0.399, "zx": 6.83, "zz": -4.77, "mean": -4.21}, "equal_relaxation_times": {"xx": -10.5, "xz": 1.24, "yy": -2.64, "zx": 5.74, "zz": -6.62, "mean": -6.6}}}, "largest_change_of_a_component_with_finer_meshes_and_sheets_in_r²SCAN": {"equal_mean_free_paths": {"1e-10_m3_C": 0.015, "percent_of_the_largest_component": 0.2}, "equal_relaxation_times": {"1e-10_m3_C": 0.016, "percent_of_the_largest_component": 0.1}}}, "copper_calculated_likewise": {"Hall_coefficient_at_295_K_1e-10_m3_C": {"with_the_phonons'_scattering": {"r²SCAN": -0.399, "PBEsol": -0.389, "RPBE": -0.477}, "equal_mean_free_paths": {"r²SCAN": -0.357, "PBEsol": -0.358, "LAK": -0.35, "HSE06": -0.375}, "equal_relaxation_times": {"r²SCAN": -0.452, "PBEsol": -0.453, "LAK": -0.444, "HSE06": -0.472}}, "transverse_magnetoresistance_at_100_T_nm_percent": {"r²SCAN": 0.027, "PBEsol": 0.027, "LAK": 0.027, "HSE06": 0.028}}, "structure_in_r²SCAN": {"conventional_cell": {"lengths_A": [8.4832, 3.1914, 7.4725], "angles_deg": [90.0, 119.26, 90.0]}, "primitive_vectors_A": [[4.2416, -1.5957, 0.0], [4.2416, 1.5957, 0.0], [-3.6529, 0.0, 6.5189]], "fractional_sites": [["W", 0.158, 0.158, 0.2066], ["W", 0.842, 0.842, 0.7934], ["P", 0.1385, 0.1385, 0.5253], ["P", 0.8615, 0.8615, 0.4747], ["P", 0.4, 0.4, 0.0991], ["P", 0.6, 0.6, 0.9009]]}, "notes_on_the_results": {"doubts": ["For a field along at least one axis, the Hall coefficient's sign depends on the scattering.", "In r²SCAN its bands' parts of the mean Hall coefficient for equal paths nearly cancel, so unequal scattering could change even its sign.", "In r²SCAN its ρλ differs 2.9-fold between directions, so a polycrystal's Hall coefficient can lie far from this mean."]}, "run_times": ["r²SCAN relaxation of the crystal, with a search for lower electronic states, in our DFT code (6 atoms): 271 s on 32 vCPUs (Intel Xeon).", "r²SCAN Fermi sheets at 295 K, with their orbits in a magnetic field, in our DFT code (6 atoms): 63 s on 16 vCPUs (Intel Xeon).", "r²SCAN Fermi sheets at 0 K, with their orbits in a magnetic field, in our DFT code, 2 runs (6 atoms): 21 to 96 s each on 16 vCPUs (AMD EPYC, Intel Xeon).", "PBEsol Fermi sheets at 295 K, with their orbits in a magnetic field, in our DFT code (6 atoms): 79 s on 16 vCPUs (Intel Xeon).", "LAK Fermi sheets at 295 K, with their orbits in a magnetic field, in our DFT code (6 atoms): 105 s on 16 vCPUs (AMD EPYC 9755).", "HSE06 Fermi sheets at 295 K, with their orbits in a magnetic field, in our DFT code (6 atoms): 74 s on 16 vCPUs (AMD EPYC).", "r²SCAN with spin–orbit coupling Fermi sheets at 295 K, with their orbits in a magnetic field, in our DFT code (6 atoms): 218 s on 16 vCPUs (AMD EPYC).", "r²SCAN phonons and their Hall coefficient, in our DFT code (6 atoms): 5,174 s on 32 vCPUs (AMD EPYC)."]}